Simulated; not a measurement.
{"formula": "Ca2Ag2Ga", "space_group": "C2/m", "property": "electric field gradients and quadrupole couplings", "method": {"name": "r²SCAN", "program": "dft", "known_error": "In our tests on 74 crystals, 83 quadrupole couplings of various elements lay typically 10% from the measured ones, and within 25% four times in five, though small ones can be far off."}, "notes": ["The gradients are for atoms at rest. Vzz is the tensor's principal value of largest size. A coupling is the size of eQVzz/h, for the isotope's tabulated quadrupole moment Q (Stone, IAEA, INDC(NDS)-0833, 2021). A site's number counts its element's sites in the structure's order."], "caution": "Some of these results are doubtful; see the notes after them.", "structure": {"cell": {"a": 10.887, "b": 4.542, "c": 11.052, "beta": 117.41}, "sites": [["Ca", "4i", 0.0112, 0, 0.3379], ["Ca", "4i", 0.1946, 0, 0.1142], ["Ag", "4i", 0.3508, 0, 0.4386], ["Ag", "4i", 0.4879, 0, 0.119], ["Ga", "4i", 0.2777, 0, 0.6493]], "relaxed_in": "r²SCAN", "starting_structure": "a calculated one from the Alexandria database"}, "values": {"sites": {"Ca1": {"Vzz_1e21_V_per_m2": 1.41, "asymmetry": 0.21, "isotope": "43Ca", "quadrupole_coupling_size_MHz": 1.39, "highest_NQR_line_MHz": 0.296}, "Ca2": {"Vzz_1e21_V_per_m2": -0.91, "asymmetry": 0.77, "isotope": "43Ca", "quadrupole_coupling_size_MHz": 0.894, "highest_NQR_line_MHz": 0.179}, "Ag1": {"Vzz_1e21_V_per_m2": -5.35, "asymmetry": 0.76}, "Ag2": {"Vzz_1e21_V_per_m2": -7.91, "asymmetry": 0.26}, "Ga": {"Vzz_1e21_V_per_m2": 5.33, "asymmetry": 0.41, "Vzz_axis": "along c", "isotope": "69Ga", "quadrupole_coupling_size_MHz": 22.0, "highest_NQR_line_MHz": 11.3}}}, "ground_state": {"method": "r²SCAN", "program": "dft", "energy_above_hull_meV_per_atom": 47, "magnetic_order": "none"}, "notes_on_the_results": {"notes": ["By Löwdin's projections, Ga's p orbital along the axis of Vzz holds 0.86 electrons, and the two across it 0.98 each on average. These counts move charge from anions to cations, so they compare only between sites with like neighbours, and to about 0.03 electron. In our tests an imbalance of under 0.2 electron followed the gradient poorly.", "At Ca1, Ca2, Ag1 and Ag2, a coarser mesh of k-points may change the gradient by up to a quarter, or by 0.04 × 10²¹ V/m² where it is small.", "The remaining notes are on the crystal's structure and ground state.", "Another structure of this formula, one built by analogy with a form of Ca₂Cu₂Ga, in space group Immm, lies 22 meV per atom below the crystal."]}, "run_times": {"this_property": ["r²SCAN single point with electric field gradients, 2 runs (10 atoms): 29 s (960 k-points) and 42 s (1,620 k-points) on 16 vCPUs (AMD EPYC).", "r²SCAN single point (10 atoms, 450 k-points): 20 s on 16 vCPUs (AMD EPYC).", "Together these used 24 vCPU-minutes."]}}